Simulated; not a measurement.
{"formula": "Sr2PH", "space_group": "P2_1/c", "property": "relaxed structure and formation energy", "method": {"name": "r²SCAN", "program": "dft", "known_error": "On compounds other than oxides and halides in our tests, it missed measured formation enthalpies by 0.06 eV per atom and volumes by 1.6% on average. Its competing phases and elements may have used any of our builds. Put on one zero, their energies agreed within 0.13 meV per atom in nine of ten, but about one magnetic run in fifty ended in another state."}, "notes": ["A learned potential took the relaxation's first steps, and DFT finished it. No distortion of lower symmetry was looked for, except any that an order of spins or orbitals brings, so the crystal may be unstable against one.", "The hull is built from a list of measured and predicted phases of these elements, in the same method. Most of those were relaxed by a learned potential and then loosely by DFT, which in a few left the potential's cell as it was.", "The formation energy leaves out zero-point energy, which matters with so much hydrogen.", "A label such as Sr1 counts that element's sites, in the structure's order.", "The formation energy is relative to fcc Sr (ferromagnetic in r²SCAN, unlike the real metal; the moments lower that metal by about 8 meV per Sr atom), black P (measured enthalpies usually start from red P or else from white P, which lies higher) and H₂ molecules.", "Our list of phases has no other structure of this formula, so none was compared.", "The gap in r²SCAN is typically 20 to 30% too narrow, by our tests."], "values": {"formation_energy_eV_per_atom": -1.066, "energy_above_hull_meV_per_atom": 0, "cohesive_energy_eV_per_atom": 3.39, "band_gap_eV": 1.93, "gap_is_direct": false, "least_direct_gap_eV": 2.06, "density_g_per_cm3": 3.46, "volume_Å3_per_atom": 24.87, "magnetic_order": "none", "dimensions_of_bonding": 3, "is_polar": false, "nearest_neighbours_Å": {"Sr–H": 2.49, "Sr–P": 3.07}, "neighbours": {"Sr1": "3 H (1 at 2.49, 1 at 2.55 and 1 at 2.90 Å) and 3 P (1 at 3.10, 1 at 3.12 and 1 at 3.13 Å) [SrH₃P₃ octahedron, uneven bonds, angles 73 to 117°]", "Sr2": "2 H at 2.59 and 2.96 Å and 4 P (2 at 3.07, 1 at 3.15 and 1 at 3.16 Å) [SrH₂P₄ octahedron, uneven bonds, angles 68 to 103°]", "P": "7 Sr at 3.07 to 3.16 Å", "H": "5 Sr (3 at 2.49 to 2.59 and 2 at 2.90 to 2.96 Å)"}, "shortest_distances_of_other_pairs_Å": {"Sr–Sr": 3.56}, "lowest_mixture_of_other_formulas": [{"formula": "Sr5P3H", "space_group": "P6_3/mcm", "share_of_atoms": 0.75, "formation_energy_eV_per_atom": -1.199, "structure_is_by_analogy": true}, {"formula": "SrH2", "space_group": "Pnma", "share_of_atoms": 0.25, "formation_energy_eV_per_atom": -0.661, "structure_is_from": "the Materials Project"}], "energy_above_that_mixture_meV_per_atom": -2}, "structure": {"cell": {"a": 7.302, "b": 7.884, "c": 7.114, "beta": 103.63}, "sites": [["Sr", "4e", 0.0692, 0.1245, 0.2685], ["Sr", "4e", 0.4193, 0.7402, 0.4845], ["P", "4e", 0.2982, 0.0612, 0.6884], ["H", "4e", 0.1414, 0.6517, 0.631]], "relaxed_in": "r²SCAN", "before_relaxation": {"source": "a calculated one from the Alexandria database", "space_group": "P2_1/c", "cell": {"a": 7.282, "b": 7.891, "c": 7.137, "beta": 103.26}, "sites": [["Sr", "4e", 0.0711, 0.1237, 0.2701], ["Sr", "4e", 0.4188, 0.7393, 0.4848], ["P", "4e", 0.2987, 0.061, 0.689], ["H", "4e", 0.1418, 0.6526, 0.6332]]}}, "notes_on_the_results": {"notes": ["Through its 3 P and 3 H, Sr1 shares a face with 1 Sr, edges with 9 Sr, and corners with 9 Sr (Sr–P/H–Sr 96 to 162°). Through its 4 P and 2 H, Sr2 shares faces with 3 Sr, edges with 5 Sr, and corners with 13 Sr (Sr–P/H–Sr 96 to 162°).", "The relaxed crystal is itself among the listed phases, one from Alexandria.", "No moments survive from a start with parallel spins.", "The band gap is indirect, from the zone-boundary point k = (0.5, 0, 0) to a point near k = (0, 0.25, 0). The least direct gap lies at the zone-boundary point k = (0.5, 0, 0). Here k is in the reciprocal axes of the conventional cell."]}, "run_times": {"relaxation_and_ground_state": ["The learned potential PET-MAD, first guess at the structure, which DFT may not use (16 atoms): 19 s on 4 vCPUs (AMD EPYC).", "r²SCAN single point, 2 runs (16 atoms): 9 s (30 k-points, spin-polarised) and 16 s (120 k-points) on 4 vCPUs.", "r²SCAN relaxation (16 atoms, 30 k-points, 4 steps): 22 s on 4 vCPUs (Intel Xeon 6975P-C).", "r²SCAN single point with band energies, 3 runs (16 atoms, 30 k-points): from 12 s (bands at 42 k-points) to 18 s (bands at 9 k-points) on 4 vCPUs (Intel Xeon), summing to 48 s.", "Together these used 7.6 vCPU-minutes."]}}